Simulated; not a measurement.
{"formula": "In2ThSnTe4", "space_group": "P2/m", "property": "Bader charges", "method": {"name": "r²SCAN+rVV10, with Bader's analysis of the density", "program": "our DFT code", "known_error": "In our tests on over 100 crystals, our DFT code's and VASP's mean charges of an element differed by 0.01 e in the median, and by about 0.3 e at most, in perchlorates, where our DFT code's match a calculation with all the electrons."}, "notes": ["Sites are numbered by element in the order of the structure's list, and are given only where an element's atoms differ by 0.05 e or more.", "A Bader charge is not an oxidation state: in a salt it's usually smaller, and in an alloy it also counts how the atoms share the space.", "Our own script averages the atoms' charges, and gives any maximum of the density on a bond between two like atoms of a non-metal or metalloid to those atoms.", "The values leave out spin–orbit coupling."], "caution": "The crystal's structure or ground state is in some doubt; see the notes after the results.", "values": {"mean_charges_e": {"In": 0.53, "Th": 1.97, "Sn": 0.71, "Te": -0.94}, "charges_of_unlike_sites_e": {"Te1": -0.99, "Te2": -0.89}, "mean_basin_volumes_Å3": {"In": 29.9, "Th": 24.7, "Sn": 26.2, "Te": 41.9}}, "structure": {"cell": {"a": 7.862, "b": 4.513, "c": 8.245, "beta": 107.96}, "sites": [["In", "1a", 0, 0, 0], ["In", "1e", 0.5, 0.5, 0], ["Th", "1f", 0, 0.5, 0.5], ["Sn", "1g", 0.5, 0, 0.5], ["Te", "2m", 0.2379, 0, 0.7283], ["Te", "2n", 0.2496, 0.5, 0.2717]], "relaxed_in": "r²SCAN+rVV10", "starting_structure": "a calculated one from the Alexandria database"}, "ground_state": {"method": "r²SCAN+rVV10", "program": "our DFT code", "energy_above_hull_meV_per_atom": 94, "magnetic_order": "none"}, "notes_on_the_results": {"notes": ["The remaining notes are on the crystal's structure and ground state.", "In r²SCAN+rVV10, a gap as narrow as this crystal's is often half the real one, or less."]}, "run_times": {"this_property": ["Our DFT code, r²SCAN+rVV10 single point with Bader charges (8 atoms, 140 k-points): 66 s on 4 vCPUs (Intel Xeon)."]}}